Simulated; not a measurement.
{"formula": "Sr4ZnFe3O12", "space_group": "Im-3m", "property": "electric field gradients and quadrupole couplings", "method": {"name": "r²SCAN+U (U = 2.5 eV on Fe)", "program": "dft", "known_error": "In our tests on 74 crystals, none a known magnet or with a U, 83 quadrupole couplings lay typically 10% from the measured ones, but small ones can be far off, and in four salts with nearly degenerate d orbitals Fe's Mössbauer splittings were mostly 1.6 to 3 times too large."}, "notes": ["The gradients are for atoms at rest. Vzz is the tensor's principal value of largest size. A coupling is the size of eQVzz/h, for the isotope's tabulated quadrupole moment Q (Stone, IAEA, INDC(NDS)-0833, 2021). A site's number counts its element's sites in the structure's order.", "The gradients are those of the magnetic state, whose order, uneven filling of the orbitals or slight distortion can give a site a gradient or an asymmetry that the structure's symmetry forbids. Where it makes a site's atoms differ, the largest is given. An NQR line leaves out the hyperfine field of that order, which would split it.", "The remaining notes are on the crystal's structure and ground state.", "r²SCAN+U can choose the wrong magnetic order, or give one to a crystal that really has none."], "caution": "Some of these results are doubtful; see the notes after them.", "structure": {"cell": {"a": 7.712}, "sites": [["Sr", "8c", 0.25, 0.25, 0.25], ["Zn", "2a", 0, 0, 0], ["Fe", "6b", 0, 0.5, 0.5], ["O", "12d", 0.25, 0, 0.5], ["O", "12e", 0.2631, 0, 0]], "relaxed_in": "r²SCAN+U (U = 2.5 eV on Fe)", "starting_structure": "a calculated one from the Alexandria database"}, "values": {"sites": {"Sr": {"Vzz_1e21_V_per_m2": 0.05, "asymmetry": 0.0, "isotope": "87Sr", "quadrupole_coupling_size_MHz": 0.356, "highest_NQR_line_MHz": 0.059}, "Zn": {"Vzz_1e21_V_per_m2": 0.0}, "Fe": {"Vzz_1e21_V_per_m2": -6.3, "asymmetry": 0.0}, "O1": {"Vzz_1e21_V_per_m2": 14.2, "asymmetry": 0.0, "Vzz_axis": "along ⟨100⟩ (towards a neighbouring Fe)", "isotope": "17O", "quadrupole_coupling_size_MHz": 8.81, "highest_NQR_line_MHz": 2.64}, "O2": {"Vzz_1e21_V_per_m2": 10.3, "asymmetry": 0.0, "Vzz_axis": "along ⟨100⟩ (along its bonds to Fe and Zn)", "isotope": "17O", "quadrupole_coupling_size_MHz": 6.36, "highest_NQR_line_MHz": 1.91}}}, "ground_state": {"method": "r²SCAN+U", "program": "dft", "energy_above_hull_meV_per_atom": 31, "magnetic_order": "ferromagnetic"}, "notes_on_the_results": {"notes": ["By Löwdin's projections, O1's p orbital along the axis of Vzz holds 1.44 electrons, and the two across it 1.75 each on average; O2's p orbital along the axis of Vzz holds 1.52 electrons, and the two across it 1.73 each on average. These counts move charge from anions to cations, so they compare only between sites with like neighbours, and to about 0.03 electron. In our tests such counts followed large changes of a gradient, but not always those of about 10%.", "At Sr and Fe, a coarser mesh of k-points may change the gradient by up to a quarter, or by 0.04 × 10²¹ V/m² where it is small.", "The remaining notes are on the crystal's structure and ground state.", "The electrons with a U may settle in several states, and this is the lowest that a search found in this cell.", "The crystal comes out as a metal with its U, which suits insulators: a U favours moments, and an order of charges or orbitals that would open a gap can be missed."]}, "run_times": {"this_property": ["r²SCAN+U single point with electric field gradients, 2 runs (20 atoms, spin-polarised): 19 s (8×8×8 k-mesh) and 24 s (10×10×10 k-mesh) on 16 vCPUs (AMD EPYC).", "r²SCAN+U single point (20 atoms, 8×8×8 k-mesh, spin-polarised): 24 s on 16 vCPUs (AMD EPYC).", "Together these used 18 vCPU-minutes."]}}